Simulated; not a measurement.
{"formula": "TiCu6Zn", "space_group": "C2/m", "property": "Bader charges", "method": {"name": "r²SCAN, with Bader's analysis of the density", "program": "our DFT code", "known_error": "In our tests on over 100 crystals, our DFT code's and VASP's mean charges of an element differed by 0.01 e in the median, and by about 0.3 e at most, in perchlorates, where our DFT code's match a calculation with all the electrons."}, "notes": ["Sites are numbered by element in the order of the structure's list, and are given only where an element's atoms differ by 0.05 e or more.", "A Bader charge is not an oxidation state: in a salt it's usually smaller, and in an alloy it also counts how the atoms share the space.", "Our own script averages the atoms' charges, and gives any maximum of the density on a bond between two like atoms of a non-metal or metalloid to those atoms.", "Electrons between the atoms, as in an electride, count as an atom's unless the density has a maximum there."], "structure": {"cell": {"a": 8.198, "b": 3.677, "c": 7.246, "beta": 116.11}, "sites": [["Ti", "2a", 0, 0, 0], ["Cu", "4i", 0.2492, 0, 0.3793], ["Cu", "4i", 0.2518, 0, 0.8724], ["Cu", "4i", 0.4957, 0, 0.2522], ["Zn", "2c", 0, 0, 0.5]], "relaxed_in": "r²SCAN", "starting_structure": "a calculated one from the Alexandria database"}, "values": {"mean_charges_e": {"Ti": 1.4, "Cu": -0.27, "Zn": 0.23}, "charges_of_unlike_sites_e": {"Cu1": -0.16, "Cu2": -0.37, "Cu3": -0.29}, "mean_basin_volumes_Å3": {"Ti": 9.7, "Cu": 12.8, "Zn": 11.8}}, "ground_state": {"method": "r²SCAN", "program": "our DFT code", "energy_above_hull_meV_per_atom": 18, "magnetic_order": "none"}, "run_times": {"this_property": ["Our DFT code, r²SCAN single point with Bader charges (8 atoms, 980 k-points): 33 s on 16 vCPUs (Intel Xeon)."]}}